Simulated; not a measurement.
{"formula": "C4H12CuN10O2", "space_group": "P2_1/c", "property": "band gap", "method": {"name": "HSE06, without phonons or spin–orbit coupling", "program": "dft", "known_error": "In our tests on nine magnetic oxides of copper, HSE06's gap was always wider than the measured one, by 1.4 eV on average."}, "notes": ["The least direct gap is taken within one spin.", "HSE06's band edges were sought on its k-mesh, at points where the ground state's bands lie at or near their edges, and where its own levels pointed to a narrower gap. So a place that symmetry doesn't fix is usually taken from those bands, and is only rough.", "Excitations within a partly filled d shell can absorb light far below this gap.", "Coordinates of k are in the reciprocal axes of the conventional cell.", "The remaining notes are on the crystal's structure and ground state.", "r²SCAN+rVV10 can choose the wrong magnetic order, or give one to a crystal that really has none."], "caution": "The crystal's structure or ground state is in some doubt; see the notes after the results.", "structure": {"cell": {"a": 6.795, "b": 8.751, "c": 8.979, "beta": 108.06}, "sites": [["Cu", "2a", 0, 0, 0], ["C", "4e", 0.017, 0.2105, 0.7682], ["C", "4e", 0.2219, 0.2329, 0.888], ["O", "4e", 0.3923, 0.5483, 0.2234], ["N", "4e", 0.0608, 0.7288, 0.3731], ["N", "4e", 0.1173, 0.6122, 0.7032], ["N", "4e", 0.2498, 0.7087, 0.9318], ["N", "4e", 0.2671, 0.0902, 0.9798], ["N", "4e", 0.2833, 0.6133, 0.8304], ["H", "4e", 0.2151, 0.1727, 0.466], ["H", "4e", 0.3407, 0.2597, 0.8333], ["H", "4e", 0.3165, 0.012, 0.9146], ["H", "4e", 0.383, 0.1056, 0.0833], ["H", "4e", 0.3374, 0.6205, 0.1376], ["H", "4e", 0.4917, 0.0133, 0.6893]], "relaxed_in": "r²SCAN+rVV10", "starting_structure": "a measured one from the Crystallography Open Database"}, "values": {"band_gap_eV": 4.1, "gap_type": "between opposite spins", "valence_top_at": "zone-boundary point k = (0.5, 0, 0)", "conduction_bottom_at": "near k = (0, 0, 0.4)", "least_direct_gap_eV": 4.25, "least_direct_gap_at": "Γ", "sizes_of_the_largest_moments_within_atomic_spheres_μB": {"Cu": 0.73}}, "ground_state": {"method": "r²SCAN+rVV10", "program": "dft", "energy_above_hull_meV_per_atom": 204, "band_gap_eV": 1.53, "magnetic_order": "ferromagnetic", "kind_of_order_is_decided_in_this_method": false}, "notes_on_the_results": {"notes": ["The valence top is in the majority spin, and the conduction bottom in the other.", "The remaining notes are on the crystal's structure and ground state.", "Its volume ends 6% smaller than in the measured structure from which it began. The calculation leaves out thermal and zero-point expansion.", "The magnetic order is undecided, since the lowest states are too close to rank with confidence."]}, "run_times": {"this_property": ["HSE06 single point with band energies (58 atoms, 20 k-points, bands at 7 k-points, spin-polarised): 1.9 min on 16 vCPUs (AMD EPYC)."]}}